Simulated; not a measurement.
{"material": "amorphous Ge₆S₅₇Se₃₇", "family": "selector and phase-change alloys", "design": {"base": "S", "second": "Ge", "second_percent": 6, "third": "Se", "third_percent": 37, "fourth": null, "fourth_percent": 0}, "nominal_atomic_percent": {"Ge": 6.0, "S": 57.0, "Se": 37.0}, "method": "One cell of this glass, which learned potentials quenched from the melt and DFT then relaxed. One cell's values scatter about the glass's. The melts were cooled under a load, which was chosen to bring six trial glasses near their measured densities. So fast a quench leaves more disorder than a real glass has, and the composition may really crystallise or unmix. VASP then calculated the cells in r²SCAN+rVV10 at one k-point, without spin. A cell counts as relaxed if no force is over 0.15 eV/Å. A learned potential proposes how the ions follow a strain or a field, and directions in which it slides are pinned. That can leave one cell's modulus a fifth too high. The moduli are Voigt's averages, an upper bound. Neighbours are counted within 0.4 Å of the sum of their covalent radii but not across four-membered rings, and their means are over the atoms. The mean bond length averages each kind of bond's median. The formation energy is from the elements' crystals and molecules, whose runs had their own cutoff and k-meshes, with no correction. The electrons' responses are plain r²SCAN's. The spectrum is of independent electrons on a finer mesh, with the empty bands raised by HSE06's shift. Tauc's line is fitted where α is 100,000 to 400,000 per cm. The index is at 1550 nm, from that spectrum alone. The index leaves out the defects' absorption, below the Tauc gap or under 0.25 eV in r²SCAN. A nearly gapless cell's index can be a fifth from the others'.", "check_against_measurements": {"summary": "Against measurements on chalcogenide films and glasses, this method's mean error, and its root-mean-square error in a change, were: density 3% low and 4% (32 cases, and 1 with no value); Young's modulus 14% low and 20% (32 cases); index 7% high and 11% (18 cases); dielectric constant κ 4% high and 24% (8 cases, and 2 with no value); Tauc gap 22% low and 29% (27 cases). Over amorphous materials of all sorts, they were 1% high and 2% for 50 bond lengths, and 1% high and 13% for 53 coordination numbers. Between like materials the Tauc gap did no better than predicting no change. There were too few cases to judge dielectric constant κ. No formation energy or thermal conductivity was compared.", "properties": {"density": {"bar": "met", "least_change_taken_as_resolved": "10%"}, "Young's modulus": {"bar": "missed, with an error in a change of 20%, against a bar of 13% and 44% for predicting no change", "least_change_taken_as_resolved": "22%"}, "refractive index": {"bar": "missed, with an error in a change of 11%, against a bar of 3.5% and 22% for predicting no change", "least_change_taken_as_resolved": "13%"}, "mean bond length": {"bar": "missed, with an error in a change of 2.7% among films, against a bar of 2% and 22% for predicting no change", "least_change_taken_as_resolved": "4%"}, "mean coordination number": {"bar": "missed, with an error in a change of 13% (15% among films), against a bar of 10% and 69% for predicting no change", "least_change_taken_as_resolved": "17%"}}, "failed": {"Tauc gap, between like materials": "an error in a change of 29%, against a bar of 9% and 24% for predicting no change"}}, "atoms_in_the_cell": {"Ge": 6, "S": 57, "Se": 37}, "density_g_per_cm3": 3.003, "youngs_modulus_gpa": 11.443, "mean_coordination": 2.12, "mean_bond_length_angstrom": 2.206, "formation_energy_ev_per_atom": 0.04, "static_dielectric_constant": 6.076, "refractive_index": 2.266, "tauc_gap_ev": 1.884, "bulk_modulus_gpa": 9.631, "shear_modulus_gpa": 4.395, "electronic_dielectric_constant": 5.233, "hse06_gap_between_levels_at_gamma_ev": 2.224, "failures": [], "structure_from_the_learned_potential": {"cubic_cell_side_angstrom": 14.223, "positions_angstrom": {"Ge": [[3.488, 9.396, 7.448], [4.12, 3.359, 6.16], [3.083, 5.911, 7.2], [4.276, 1.433, 3.147], [3.529, 10.839, 10.353], [1.721, 13.256, 11.783]], "S": [[13.365, 1.166, 14.179], [5.297, 0.272, 6.488], [2.776, 0.393, 13.19], [5.317, 3.035, 4.318], [5.136, 5.02, 7.269], [4.671, 13.484, 3.616], [5.35, 8.638, 8.458], [1.515, 11.257, 12.809], [12.524, 7.518, 12.803], [11.776, 5.602, 1.998], [3.996, 12.855, 1.78], [7.402, 10.204, 5.959], [10.255, 0.337, 3.418], [2.061, 1.506, 3.38], [11.555, 4.897, 8.729], [3.763, 1.489, 7.311], [2.106, 4.31, 5.992], [10.923, 5.149, 10.755], [13.876, 13.962, 11.195], [6.531, 0.654, 0.759], [13.288, 13.754, 4.421], [10.627, 9.949, 4.289], [10.241, 7.077, 2.286], [9.273, 7.903, 8.591], [2.253, 6.066, 9.289], [13.937, 1.005, 5.83], [10.059, 8.0, 0.562], [1.625, 3.456, 2.896], [13.602, 8.353, 3.666], [11.484, 10.346, 9.179], [8.496, 0.435, 8.938], [3.484, 10.676, 12.581], [2.983, 12.972, 9.957], [2.969, 1.958, 11.876], [8.129, 11.851, 12.626], [0.286, 8.553, 1.846], [11.327, 10.743, 2.543], [13.529, 5.096, 8.592], [8.578, 4.855, 7.744], [6.127, 3.009, 11.705], [3.736, 8.428, 1.356], [7.409, 8.891, 2.681], [2.133, 9.531, 9.23], [2.693, 7.819, 6.097], [13.454, 3.04, 0.688], [5.619, 10.315, 9.636], [2.227, 4.133, 9.834], [8.808, 3.314, 6.514], [3.678, 11.217, 6.195], [2.834, 5.728, 13.253], [10.29, 13.843, 1.511], [4.901, 1.811, 0.984], [11.376, 1.722, 8.423], [5.116, 6.72, 4.034], [7.493, 12.977, 9.318], [4.757, 1.792, 10.828], [1.23, 3.56, 0.901]], "Se": [[7.065, 9.987, 13.126], [14.172, 7.083, 11.491], [8.736, 3.52, 3.23], [9.605, 11.729, 1.544], [12.159, 5.087, 4.049], [14.115, 6.428, 4.565], [10.691, 11.407, 5.916], [8.271, 8.388, 11.841], [2.18, 9.643, 2.333], [11.485, 8.151, 8.7], [8.234, 3.784, 0.983], [10.954, 2.498, 6.397], [6.232, 10.041, 4.074], [13.642, 12.381, 7.923], [5.782, 12.724, 0.525], [14.02, 10.739, 6.177], [12.191, 9.806, 12.78], [5.664, 5.086, 10.999], [0.559, 12.221, 4.482], [0.887, 14.054, 7.278], [1.835, 7.665, 12.802], [13.788, 1.753, 12.005], [7.161, 6.698, 3.335], [9.215, 3.798, 10.894], [6.744, 13.109, 11.446], [0.337, 3.116, 8.999], [10.655, 13.903, 8.634], [10.331, 3.268, 14.201], [9.852, 2.013, 12.321], [5.176, 12.592, 7.464], [8.427, 12.145, 5.918], [8.309, 1.272, 3.84], [3.8, 6.431, 2.271], [8.767, 6.944, 6.704], [8.632, 6.765, 13.432], [4.984, 6.106, 12.99], [13.038, 10.468, 10.75]]}}, "structure_relaxed_by_dft": {"cubic_cell_side_angstrom": 14.206, "positions_angstrom": {"Ge": [[3.386, 9.495, 7.406], [4.161, 3.437, 6.313], [3.013, 6.026, 7.211], [4.434, 1.411, 3.343], [3.566, 10.848, 10.387], [1.712, 13.242, 11.765]], "S": [[13.281, 1.372, 14.071], [5.351, 0.358, 6.632], [2.653, 0.402, 13.248], [5.437, 3.047, 4.527], [5.09, 5.194, 7.37], [4.991, 13.471, 3.767], [5.253, 8.658, 8.343], [1.471, 11.233, 12.775], [12.405, 7.615, 12.89], [11.562, 5.439, 1.768], [4.197, 12.814, 1.991], [7.548, 10.262, 6.138], [10.187, 0.203, 3.349], [2.221, 1.465, 3.684], [11.428, 4.756, 9.079], [3.933, 1.608, 7.59], [2.143, 4.354, 6.001], [10.848, 4.998, 11.096], [13.86, 13.969, 11.115], [6.538, 0.791, 0.836], [13.392, 13.428, 3.63], [10.718, 9.883, 4.231], [10.153, 6.988, 2.224], [9.556, 7.935, 8.665], [2.131, 6.154, 9.284], [13.371, 0.794, 5.167], [9.789, 7.908, 0.518], [1.859, 3.358, 2.929], [13.798, 8.339, 3.662], [12.018, 10.233, 8.766], [8.56, 0.35, 8.759], [3.456, 10.668, 12.628], [3.102, 13.019, 10.018], [2.96, 1.919, 11.888], [8.127, 11.749, 12.596], [0.252, 8.991, 1.86], [11.185, 10.574, 2.376], [13.368, 5.016, 8.748], [8.433, 4.899, 7.869], [6.06, 3.056, 12.092], [3.695, 8.499, 1.356], [7.418, 8.83, 2.871], [2.069, 9.672, 9.227], [2.514, 7.919, 6.097], [13.775, 3.206, 0.552], [5.622, 10.255, 9.594], [2.209, 4.23, 9.888], [8.843, 3.396, 6.602], [3.621, 11.335, 6.178], [2.457, 5.862, 13.356], [9.997, 13.651, 1.461], [4.873, 1.879, 1.149], [11.446, 1.702, 8.38], [5.023, 6.739, 4.122], [7.597, 12.853, 9.2], [4.848, 1.761, 11.089], [1.613, 3.261, 0.922]], "Se": [[6.896, 9.996, 13.092], [13.93, 7.074, 11.496], [8.78, 3.469, 3.268], [9.336, 11.538, 1.608], [12.299, 5.085, 3.771], [0.182, 6.211, 3.847], [10.851, 11.503, 5.702], [7.997, 8.249, 11.884], [2.252, 9.872, 2.29], [11.778, 8.106, 8.302], [8.31, 3.618, 0.993], [10.989, 2.739, 6.459], [6.295, 9.955, 4.328], [13.888, 12.662, 7.762], [5.858, 12.814, 0.56], [13.996, 10.87, 6.062], [11.84, 9.872, 12.453], [5.545, 5.086, 11.343], [0.741, 12.116, 4.301], [0.696, 0.195, 6.574], [1.736, 7.797, 12.488], [13.744, 1.802, 11.863], [7.065, 6.611, 3.393], [9.133, 3.658, 11.175], [6.846, 13.01, 11.314], [0.412, 3.142, 8.977], [10.714, 13.874, 8.3], [10.38, 2.697, 0.175], [9.725, 1.697, 12.405], [5.209, 12.591, 7.439], [8.557, 12.185, 5.826], [8.333, 1.246, 3.935], [3.647, 6.555, 2.4], [8.665, 6.968, 6.944], [8.199, 6.688, 13.561], [4.629, 6.038, 13.302], [13.186, 10.386, 10.698]]}}, "run_times": ["melt and quench on a learned NEP in LAMMPS, and an anneal on PET-MAD-S 1.6, 6 runs (100 atoms): 1,109 to 1,261 s each on 4 vCPUs (AMD EPYC).", "r²SCAN+rVV10 relaxation in VASP, 6 runs (100 atoms): 770 to 5,862 s each on 16 vCPUs (AMD EPYC, Intel Xeon).", "r²SCAN response to a field in VASP, 4 runs (100 atoms): 2,533 to 3,601 s each on 16 vCPUs (AMD EPYC).", "r²SCAN+rVV10 force constants in VASP, 4 runs (100 atoms): 433 to 800 s each on 16 vCPUs (AMD EPYC, Intel Xeon).", "r²SCAN+rVV10 elastic constants in VASP, 5 runs (100 atoms): 1,065 to 1,497 s each on 16 vCPUs (AMD EPYC, Intel Xeon).", "HSE06 levels in VASP, 4 runs (100 atoms): 178 to 251 s each on 16 vCPUs (AMD EPYC, Intel Xeon).", "r²SCAN optical spectrum in VASP, 4 runs (100 atoms): 477 to 992 s each on 16 vCPUs (AMD EPYC, Intel Xeon).", "r²SCAN+rVV10 elastic constants in VASP, with no result: 1,386 s on 16 vCPUs (Intel Xeon)."]}